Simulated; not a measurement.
{"step": "SiHBr* → SiH* + Br*", "face": "TaSi₂(10-12)", "about": "Part of a network of reactions for the thermal atomic layer deposition of TaSi2 on itself. The slab was cut from the crystal at rev-vdW-DF2's lattice (a = 4.800, c = 6.586 Å), and is 7.6 Å thick, with its lowest 52% of atoms held and Si outermost. In rev-vdW-DF2 it had the lowest surface energy of 24 endings of 6 low-index faces that aren't polar, each in its smallest cell, at chemical potentials midway between those of the film's equilibria with its two neighbouring solids. In rev-vdW-DF2's tests of this slab with Cl, CO and an adatom, a finer k-mesh than the energies' moved an energy of adsorption by up to 0.009 eV (0.6%), a wider cell (where the site was the same) by 0.01 eV (0.7%), and more held layers by 0.06 eV (3.8%), where the percentages are of those energies' mean size.", "method": "Plane-wave PAW DFT in our DFT code. rev-vdW-DF2 made the structures and vibrations, from starts that learned potentials proposed, and r²SCAN+rVV10, optB88-vdW and RPBE are single points on those structures. optB88-vdW is close kin to rev-vdW-DF2, so their agreement shows little, and RPBE has no dispersion, so it binds large fragments too weakly. A star marks what is adsorbed. Each fragment is alone in its cell on a clean face, where a film that grows is crowded and rough. Energies are electronic, with no zero-point energy unless they say so. The slab is Ta27Si60, with its lowest 45 atoms held, in a cell of 1.53 nm² by 22.5 Å, with a dipole correction. Its k-mesh is 2×2 shifted for structures and 3×3 shifted for energies, which are extrapolated from a Gaussian smearing of 0.2 eV. Each energy had a search for lower electronic states. rev-vdW-DF2's also tested for a magnet, and the other methods have spin only where it found one. Wavenumbers are with the slab held still, so by the reduced mass the stretch of a bond to one of its atoms is too low, by up to about half where that atom is much the lighter. Reactants and products are each at their lowest found, and apart, from runs that aren't among those timed here. Atoms count as bonded within 1.22 times the sum of their covalent radii plus 0.1 Å, and hollows of different stacking aren't told apart.", "search": "The learned potential PET-MAD began 18 scans and 40 guesses with the bonds half made, and refined the lowest, which it also tried at 24 other places. Another learned potential climbed from 32 copies of the lowest tops. DFT tried 4 of the lowest paths, and a lower one may exist. Moves between sites and conformers are taken to be faster than the step. One calculator jumped between all these structures, which is the likely cause of any warning on its trajectory's energy.", "known_errors": ["Against 15 barriers of small molecules on Ru, Rh, Ir and NiAl, derived from measurements (three are those of functionals that match molecular beams, one of them RPBE), the mean absolute error was 0.41 eV (46% of the mean size) in rev-vdW-DF2, 0.50 (55%) in r²SCAN+rVV10, 0.35 (39%) in optB88-vdW and 0.16 (18%) in RPBE. On average rev-vdW-DF2 put the 7 from the gas 0.56 eV (77%) too low, the 5 splittings on the surface 0.29 eV (31%) too low and the 3 recombinations 0.28 eV (22%) too high. In rev-vdW-DF2, 29 differences between them of over 0.2 eV (0.87 on average) were 58% off, and 86% had the right sign. So rev-vdW-DF2 missed our pass mark (0.2 eV and 25%, with differences under 50% off and 85% right in sign). RPBE met it. Trends between faces are barely tested. No measured case had a halogen, a precursor or a large ligand, or was on Mo or a silicide.", "A random 162 steps were searched again on PET-MAD alone, about three times as hard and from another seed. In rev-vdW-DF2 its top was over 0.1 eV lower (about 14% of a typical barrier) in 24, and that much higher in 11. Only 10 of the lower ones were converged saddles that lead to the products, and those were at most 0.5 eV lower.", "As a test of the program alone, VASP made r²SCAN+rVV10 single points on the same structures for 1099 steps of smaller fragments without spin. Its barriers differed from our DFT code's by a mean 0.004 eV (0.6% of their mean size), and by at most 0.03."], "outcome": "The top is a saddle that was converged on DFT's forces, with a negative curvature along its mode. DFT relaxations from its two sides gave the structures before and after it. Those could stop at 0.05 eV/Å, so either may be a shelf and no true minimum.", "top_above_the_reactants_eV": {"rev-vdW-DF2": 0.6, "r²SCAN+rVV10": 0.64, "optB88-vdW": 0.61, "RPBE": 0.65, "range": "0.05 eV, 8% of their mean size (0.04 eV without RPBE)"}, "reaction_energy_eV": {"rev-vdW-DF2": -0.39, "r²SCAN+rVV10": -0.49, "optB88-vdW": -0.29, "RPBE": -0.32, "range": "0.20 eV, 54% of their mean size (0.20 eV without RPBE)", "signs": "agree"}, "rates": {"about": "By transition-state theory, at kT/h over the highest in free energy of the top and the two sides, with no tunnelling, diffusion or count of equivalent paths. Where two fragments meet, a constant is per site, and is to be multiplied by both coverages. The adsorbate's atoms vibrate harmonically on a rigid slab, with imaginary modes and those under 50 cm⁻¹ raised to that, which understates the entropy of what is loosely bound.", "°C": [200, 300, 400], "forward": {"rev-vdW-DF2_zero_point_change_to_the_top_eV": -0.03, "rev-vdW-DF2_prefactor_over_the_top_at_300_°C_per_s": "6.6e+12", "log10_rate_constant_per_s": {"rev-vdW-DF2": [6.6, 7.8, 8.6], "r²SCAN+rVV10": [6.3, 7.5, 8.3], "optB88-vdW": [6.5, 7.7, 8.5], "RPBE": [6.2, 7.4, 8.2], "range": [0.4, 0.4, 0.4], "range_without_RPBE": [0.3, 0.3, 0.3]}}, "backward": {"rev-vdW-DF2_zero_point_change_to_the_top_eV": -0.02, "rev-vdW-DF2_prefactor_over_the_top_at_300_°C_per_s": "9.6e+12", "log10_rate_constant_per_s": {"rev-vdW-DF2": [2.6, 4.5, 5.8], "r²SCAN+rVV10": [1.2, 3.3, 4.7], "optB88-vdW": [3.6, 5.2, 6.4], "RPBE": [2.8, 4.6, 5.9], "range": [2.4, 1.9, 1.7], "range_without_RPBE": [2.4, 1.9, 1.7]}}}, "in_rev-vdW-DF2": {"apart": {"SiHBr*": "Si to 1 Si and 2 Ta; H to 1 Ta", "Br*": "Br to 1 Si and 1 Ta", "SiH*": "Si to 2 Si and 2 Ta"}, "along_the_path": {"before": {"eV_against_the_top_on_the_structures_mesh": -0.08, "parting_Si1–Br3_Å": 2.42, "bonded": "Si to 1 Si and 1 Ta; Br to 1 Ta"}, "top": {"eV_against_the_top_on_the_structures_mesh": 0.0, "parting_Si1–Br3_Å": 2.81, "bonded": "Si to 2 Si and 1 Ta; Br to 1 Ta"}, "after": {"eV_against_the_top_on_the_structures_mesh": -0.46, "parting_Si1–Br3_Å": 3.98, "bonded": "Si to 2 Si and 1 Ta; Br to 1 Si and 1 Ta"}}, "at_the_top": {"bonds_to_the_slab_Å": {"Si1–Si(s)": [2.39, 2.69], "Si1–Ta(s)": [2.5], "Br3–Ta(s)": [2.76]}, "own_bonds_Å": {"Si1–H2": 1.5, "Si1–Br3": 2.81}, "bader_charge_e": -0.45, "bader_charges_e": {"Si1": 0.67, "H2": -0.6, "Br3": -0.53}, "work_function_eV": {"clean": 4.94, "with_it": 4.89}, "d_band_centre_of_the_bonded_atoms_when_clean_eV": 0.62, "largest_move_of_a_slab_atom_Å": 0.15, "wavenumbers_cm-1": "100i 31 71 134 190 327 387 512 2127", "structure_Å": "Si1 0.00 0.00 1.20; H2 0.02 0.56 2.58; Br3 0.22 -2.70 1.92; Ta(s) -0.48 -0.29 -1.24; Si(s) 0.38 2.17 -0.34; Si(s) 1.92 -0.77 0.00; Ta(s) 0.91 -3.20 -0.70"}}, "notes_on_the_results": {"doubts": ["SiHBr* moves an atom of the slab by 1.15 Å, so it doesn't simply lie on the face as that was cut."]}, "run_times": ["a search for a fragment's poses with the learned potential PET-MAD (90 atoms): 241 s on 16 vCPUs (AMD EPYC).", "a search for a step's saddles with the learned potential PET-MAD (90 atoms): 509 s on 16 vCPUs (AMD EPYC).", "rev-vdW-DF2 search for a saddle and its ends in our DFT code, with the learned potential PET-MAD choosing the steps, 2 runs (90 atoms): 462 to 1,103 s each on 16 vCPUs (AMD EPYC).", "rev-vdW-DF2 relaxation of a slab in our DFT code (87 atoms): 36 s on 16 vCPUs (AMD EPYC).", "rev-vdW-DF2 single point on a slab in our DFT code, with a search for lower electronic states, 3 runs (87 to 90 atoms): 24 to 279 s each on 16 vCPUs (AMD EPYC).", "r²SCAN+rVV10 single point on a slab in our DFT code, with a search for lower electronic states, 2 runs (87 to 90 atoms): 109 to 284 s each on 16 vCPUs (AMD EPYC).", "optB88-vdW single point on a slab in our DFT code, with a search for lower electronic states, 2 runs (87 to 90 atoms): 45 to 139 s each on 16 vCPUs (AMD EPYC).", "RPBE single point on a slab in our DFT code, with a search for lower electronic states, 2 runs (87 to 90 atoms): 39 to 72 s each on 16 vCPUs (AMD EPYC).", "searches for saddles and their ends with a learned potential, and not DFT (90 atoms): 22 s on one shared H100.", "rev-vdW-DF2 force constants of an adsorbate by finite differences in our DFT code (90 atoms): 390 s on 16 vCPUs (AMD EPYC)."]}